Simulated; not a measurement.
{"formula": "Pd5AlSb", "space_group": "P4/mmm", "property": "plasma frequency and Fermi velocity", "method": {"name": "r²SCAN", "program": "The DFT code and BoltzTraP2 26.3.1", "known_error": "In our tests on 28 metals, its plasma frequencies missed the measured ones by 13% in the median and were mostly too high, most of all in the magnets Fe and FeSn, at 1.7 and 2.6 times the measured."}, "notes": ["BoltzTraP2 interpolated the bands from 1092 irreducible k-points. The sums over the Fermi surface are at 300 K, without spin–orbit coupling. The plasma frequency is Drude's, unscreened. All electrons are taken to have one mean free path λ, which isn't calculated. Correlations that make electrons heavier are left out."], "values": {"plasma_frequency_eV": 3.52, "rms_fermi_velocity_1e5_m_per_s": 7.35, "resistivity_times_mean_free_path_1e-16_ohm_m2": 31.0, "lowest_plasma_frequency_eV": 3.12, "highest_plasma_frequency_eV": 4.22, "resistivity_times_mean_free_path_along_best_axis_1e-16_ohm_m2": 22.8, "resistivity_times_mean_free_path_along_worst_axis_1e-16_ohm_m2": 37.7}, "structure": {"cell": {"a": 3.985, "c": 7.242}, "sites": [["Pd", "1a", 0, 0, 0], ["Pd", "4i", 0, 0.5, 0.2557], ["Al", "1c", 0.5, 0.5, 0], ["Sb", "1b", 0, 0, 0.5]], "relaxed_in": "r²SCAN", "starting_structure": "a calculated one, made by putting other elements into a structure from the Materials Project or the Crystallography Open Database and relaxing it with the learned potential PET-OMat"}, "ground_state": {"method": "r²SCAN", "program": "dft", "energy_above_hull_meV_per_atom": 19, "magnetic_order": "none"}, "notes_on_the_results": {"notes": ["The plasma frequency is 3.12 eV in the ab plane and 4.22 along c, with a root mean square of 3.52. On their own k-mesh, these sums have 0.14 states per eV and atom at the Fermi level.", "The resistivity times λ is 37.7 × 10⁻¹⁶ Ω m² in the ab plane and 22.8 along c, with a harmonic mean of 31.0."]}, "run_times": {"this_property": ["r²SCAN single point with band energies, 2 runs (7 atoms, 384 k-points): 13 s (bands at 75 k-points) and 14 s (bands at 175 k-points) on 4 vCPUs (AMD EPYC).", "r²SCAN single point with band energies, 5 runs (7 atoms, 384 k-points): from 8 s (bands at 405 k-points) to 15 s (bands at 1,092 k-points) on 16 vCPUs (AMD EPYC), summing to 52 s.", "BoltzTraP2, band interpolation and Boltzmann transport, 4 runs (7 atoms, 6 bands): from 9 s (75 irreducible k-points) to 18 s (1,092 irreducible k-points) on 4 vCPUs (AMD EPYC), summing to 50 s.", "Together these used 19 vCPU-minutes."]}}